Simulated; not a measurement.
{"formula": "Rh2Pt3Cu3", "space_group": "Immm", "property": "relaxed structure and formation energy", "method": {"name": "r²SCAN", "program": "dft", "known_error": "On alloys and other crystals with few anions or none in our tests, it missed measured formation enthalpies by 0.05 eV per atom and volumes by 1.5% on average. Its competing phases and elements may have used any of our builds. Put on one zero, their energies agreed within 0.13 meV per atom in nine of ten, but about one magnetic run in fifty ended in another state."}, "notes": ["A learned potential took the relaxation's first steps, and DFT finished it. No distortion of lower symmetry was looked for, except any that an order of spins or orbitals brings, so the crystal may be unstable against one.", "The values with spin–orbit coupling rest on a further run, with no atom moved and the spins started along c. All the others leave it out.", "The hull is built from a list of measured and predicted phases of these elements, in the same method. Most of those were relaxed by a learned potential and then loosely by DFT, which in a few left the potential's cell as it was.", "In our tests the cohesive energies of 22 transition metals missed by 0.4 eV per atom on average, and a compound carries its elements' errors in proportion.", "The states at the Fermi level are averaged over about 0.1 eV.", "A label such as Pt1 counts that element's sites, in the structure's order.", "The formation energy is relative to fcc Rh, fcc Pt and fcc Cu.", "Our list of phases has no other structure of this formula, so none was compared.", "The magnetic orders were compared without spin–orbit coupling, which is strong on Rh, and can change which is lowest.", "r²SCAN can give a metal moments that are too large, or that the real one lacks, and can choose the wrong order."], "structure": {"cell": {"a": 3.695, "b": 3.817, "c": 15.485}, "sites": [["Rh", "4i", 0, 0, 0.2498], ["Pt", "2a", 0, 0, 0], ["Pt", "4j", 0.5, 0, 0.3753], ["Cu", "2c", 0.5, 0.5, 0], ["Cu", "4j", 0.5, 0, 0.1238]], "relaxed_in": "r²SCAN", "before_relaxation": {"source": "a calculated one from the Alexandria database", "space_group": "Immm", "cell": {"a": 3.753, "b": 3.85, "c": 15.591}, "sites": [["Rh", "4i", 0, 0, 0.2497], ["Pt", "2a", 0, 0, 0], ["Pt", "4j", 0.5, 0, 0.3752], ["Cu", "2c", 0.5, 0.5, 0], ["Cu", "4j", 0.5, 0, 0.1236]]}}, "values": {"formation_energy_eV_per_atom": -0.074, "energy_above_hull_meV_per_atom": 65, "cohesive_energy_eV_per_atom": 5.02, "band_gap_eV": 0.0, "states_at_fermi_level_per_eV_per_atom": 0.62, "unenhanced_sommerfeld_coefficient_mJ_per_K2_per_mol_of_atoms": 1.46, "density_g_per_cm3": 14.93, "volume_Å3_per_atom": 13.65, "magnetic_order": "antiferromagnetic", "kind_of_order_is_decided_in_this_method": true, "net_moment_μB_per_formula_unit": 0.0, "formation_energy_with_spin_orbit_eV_per_atom": -0.067, "band_gap_with_spin_orbit_eV": 0.0, "states_at_fermi_level_with_spin_orbit_per_eV_per_atom": 0.71, "dimensions_of_bonding": 3, "is_polar": false, "nearest_neighbours_Å": {"Pt–Cu": 2.66, "Rh–Rh": 2.66}, "neighbours": {"Rh": "4 Rh at 2.66 Å, 4 Pt (2 at 2.68 and 2 at 2.72 Å) and 4 Cu (2 at 2.69 and 2 at 2.73 Å) [cuboctahedron]", "Pt1": "8 Cu at 2.66 Å and 4 Pt at 2.71 Å [cuboctahedron]", "Pt2": "6 Cu (4 at 2.66 and 2 at 2.67 Å), 4 Rh (2 at 2.68 and 2 at 2.72 Å) and 2 Pt at 2.71 Å [cuboctahedron]", "Cu1": "8 Pt (4 at 2.66 and 4 at 2.67 Å) and 4 Cu at 2.71 Å [cuboctahedron]", "Cu2": "6 Pt at 2.66 Å, 4 Rh (2 at 2.69 and 2 at 2.73 Å) and 2 Cu at 2.71 Å [cuboctahedron]"}, "lowest_mixture_of_other_formulas": [{"formula": "PtCu", "space_group": "R-3m", "share_of_atoms": 0.75, "formation_energy_eV_per_atom": -0.184, "structure_is_from": "the Materials Project"}, {"formula": "Rh", "share_of_atoms": 0.25}], "energy_above_that_mixture_meV_per_atom": 65}, "run_times": {"relaxation_and_ground_state": ["The learned potential PET-MAD, first guess at the structure, which DFT may not use (8 atoms): 15 s on 4 vCPUs (AMD EPYC).", "r²SCAN single point, 8 runs (8 atoms): from 10 s (72 k-points, spin-polarised) to 26 s (576 k-points, spin-polarised, light settings) on 4 vCPUs (AMD EPYC), summing to 2.5 min.", "r²SCAN single point, 8 runs (spin-polarised): from 10 s (16 atoms, 160 k-points, light settings) to 69 s (32 atoms, 144 k-points, light settings) on 16 vCPUs, summing to 3.8 min.", "r²SCAN relaxation, 2 runs (spin-polarised): 12 s (8 atoms, 384 k-points, 5 steps) and 57 s (16 atoms, 400 k-points, 4 steps) on 16 vCPUs.", "r²SCAN single point, 3 runs (16 atoms, 200 k-points, spin-polarised, light settings): 31 to 33 s each on 16 vCPUs (AMD EPYC), summing to 97 s.", "r²SCAN single point with band energies (16 atoms, 400 k-points, bands at 212 k-points, spin-polarised): 62 s on 16 vCPUs (AMD EPYC).", "r²SCAN single point with density of states (16 atoms, 98 k-points, 784-point k-mesh for the density of states, spin-polarised): 35 s on 16 vCPUs (AMD EPYC).", "r²SCAN+SOC single point with density of states (16 atoms, 98 k-points, 784-point k-mesh for the density of states): 75 s on 16 vCPUs (AMD EPYC).", "Together these used 2.7 vCPU-hours."]}}